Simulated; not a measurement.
{"formula": "CaMnSnO4", "space_group": "Imma", "property": "magnetic ordering temperature, exchange couplings and magnons", "method": {"name": "r²SCAN+U (U = 1.7 eV on Mn) fit to collinear orders' energies, with a classical Monte Carlo", "program": "The DFT code and UppASD 6.0.2", "known_error": "On oxides and fluorides with a U it was mostly too low, and came within a quarter of the measured ordering temperature for 7 of 9 in our first test but only 1 of 11 in a second, where it gave 0.1 to 2 times the measured one, and it was far too high for a ferromagnetic iodide."}, "notes": ["These values belong to the calculated collinear order, which may well not be the real one, and another order would have others.", "The couplings are from the energies of collinear orders, with the relaxed crystal held. 15 runs were made, in cells of up to 28 atoms. The k-meshes have 24 to 48 points.", "The model leaves out anisotropy, which can hold a collinear order against a small gain.", "The Curie–Weiss temperature is much rougher than an ordering temperature, and can have the wrong sign where couplings compete.", "A coupling's neighbours are the number of such pairs that an atom of its first site has, on average.", "With the same couplings, quantum spins S would have mean-field and Curie–Weiss temperatures (S + 1)/S times as large as these classical ones.", "With a U the couplings and magnons may still be too strong. Classical spins order too low, which can hide that in the temperature.", "The values leave out spin–orbit coupling.", "The remaining notes are on the crystal's structure and ground state.", "In our tests on oxides of divalent Mn or Ni, the gap in r²SCAN with a U was mostly too narrow, by up to 1.8 eV.", "r²SCAN+U can choose the wrong magnetic order, or give one to a crystal that really has none."], "caution": "Some of these results are doubtful; see the notes after them.", "values": {"neel_temperature_K": null, "mean_field_temperature_K": null, "curie_weiss_temperature_K": -19, "model_keeps_the_order": false, "magnon_bandwidth_meV": null, "mean_spins_with_what_they_induce_μB": {"Mn": 5.0}, "chief_couplings": [{"pair": "Mn–Mn", "distance_Å": 3.21, "neighbours": 2, "spins": "opposed", "J_meV": -0.66}, {"pair": "Mn–Mn", "distance_Å": 5.66, "neighbours": 4, "spins": "parallel", "J_meV": -0.04}, {"pair": "Mn–Mn", "distance_Å": 6.38, "neighbours": 2, "spins": "parallel", "J_meV": -0.08}, {"pair": "Mn–Mn", "distance_Å": 6.42, "neighbours": 2, "spins": "parallel", "J_meV": -0.34}, {"pair": "Mn–Mn", "distance_Å": 6.51, "neighbours": 4, "spins": "opposed", "J_meV": -0.61}, {"pair": "Mn–Mn", "distance_Å": 6.51, "neighbours": 4, "spins": "opposed", "J_meV": -0.01}]}, "structure": {"cell": {"a": 6.379, "b": 6.423, "c": 9.354}, "sites": [["Ca", "4e", 0, 0.25, 0.613], ["Mn", "4a", 0, 0, 0], ["Sn", "4c", 0.25, 0.25, 0.25], ["O", "8h", 0, 0.0333, 0.2446], ["O", "8i", 0.2288, 0.25, 0.0323]], "relaxed_in": "r²SCAN+U (U = 1.7 eV on Mn)", "starting_structure": "a calculated one from the Alexandria database"}, "ground_state": {"method": "r²SCAN+U", "program": "dft", "energy_above_hull_meV_per_atom": 52, "magnetic_order": "antiferromagnetic"}, "notes_on_the_results": {"notes": ["They are fitted to E = −Σ J e·e over pairs of unit vectors, so a positive J favours parallel spins. There are 7 couplings, out to 7.1 Å, which take in those of longer bonds. Of the couplings, 1 is too small to tell from none, and taken as none. The fit misses the energies by 0.01 meV per spin, where those energies span 3.8 meV per spin.", "All of one atom's couplings add up to: Mn +2.80 meV. In such a sum each counts as positive where it favours this order. In the model, parallel spins lie 3.8 meV per spin above this order, with the structure held.", "Cooled in UppASD, the model ends in another collinear order, 0.05 meV per spin below this order. That gain is 3.4% of the cooled state's energy. In that state the Mn–Mn pairs at 6.42 Å that are parallel in this order have a mean cosine of −1.00, and the Mn–Mn pairs at 6.51 Å that are opposed in this order have a mean cosine of 0.00.", "In a classical Monte Carlo (UppASD) the cooled state orders at 6.6 K, against 11 K in mean field. Since that state isn't the collinear order that was calculated, neither of its temperatures is given as a value."]}, "run_times": {"this_property": ["r²SCAN+U single point, 5 runs (spin-polarised): from 13 s (14 atoms, 48 k-points) to 28 s (28 atoms, 24 k-points) on 4 vCPUs (AMD EPYC), summing to 1.8 min.", "r²SCAN+U single point, 10 runs (28 atoms, spin-polarised): from 10 s (24 k-points) to 23 s (30 k-points) on 16 vCPUs (AMD EPYC), summing to 2.2 min.", "UppASD, classical Heisenberg Monte Carlo temperature scan with the model's ground state (4 spins and 36 couplings per cell, supercells of some thousands of spins): 42 s on 16 vCPUs (AMD EPYC).", "Together these used 55 vCPU-minutes."]}}